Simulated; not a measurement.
{"formula": "SrSnO3", "space_group": "C2/m", "property": "Bader charges", "method": {"name": "r²SCAN, with Bader's analysis of the density", "program": "our DFT code", "known_error": "In our tests on over 100 crystals, our DFT code's and VASP's mean charges of an element differed by 0.01 e in the median, and by about 0.3 e at most, in perchlorates, where our DFT code's match a calculation with all the electrons."}, "notes": ["A Bader charge is not an oxidation state: in a salt it's usually smaller, and in an alloy it also counts how the atoms share the space.", "Our own script averages the atoms' charges, and gives any maximum of the density on a bond between two like atoms of a non-metal or metalloid to those atoms.", "The values leave out spin–orbit coupling.", "The remaining notes are on the crystal's structure and ground state.", "The gap in r²SCAN is typically 20 to 30% too narrow, by our tests."], "structure": {"cell": {"a": 11.281, "b": 3.937, "c": 6.753, "beta": 96.75}, "sites": [["Sr", "4i", 0.1287, 0, 0.3755], ["Sn", "4i", 0.3709, 0, 0.0871], ["O", "4i", 0.1757, 0, 0.9769], ["O", "4i", 0.3407, 0, 0.3733], ["O", "4i", 0.4461, 0, 0.8195]], "relaxed_in": "r²SCAN", "starting_structure": "a calculated one from the Alexandria database"}, "values": {"mean_charges_e": {"Sr": 1.61, "Sn": 2.52, "O": -1.38}, "mean_basin_volumes_Å3": {"Sr": 17.8, "Sn": 10.7, "O": 15.4}}, "ground_state": {"method": "r²SCAN", "program": "our DFT code", "energy_above_hull_meV_per_atom": 124, "magnetic_order": "none"}, "notes_on_the_results": {"notes": ["The remaining notes are on the crystal's structure and ground state.", "The crystal lies 124 meV per atom above another structure of this formula, a measured one (COD 9014162) in space group Pnma."]}, "run_times": {"this_property": ["Our DFT code, r²SCAN single point with Bader charges (10 atoms, 288 k-points): 21 s on 4 vCPUs (Intel Xeon)."]}}